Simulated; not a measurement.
{"material": "amorphous SiO₂/largely crystalline HfO₂ with an oxide layer of 75% Tb and 25% P", "family": "dipole layers between amorphous silica and largely crystalline hafnia", "design": {"dopant": "Tb", "codopant": "P", "share": 25}, "added_cations_1e14_per_cm2": {"P": 1.81, "Tb": 5.44}, "method": "Learned potentials made this structure. NEP89 quenched the two films, and PET-MAD relaxed them, and then, with every mass set to 25 u, melted the middle of the stack at 5000 K, held it at 3200 K for 4.5 ps, cooled it to 1400 K in 9 ps and then to 100 K, and relaxed it. r²SCAN in our DFT code at 500 eV (PAW, Γ point, dipole correction) then relaxed it for up to 12 steps, towards 0.12 eV/Å. Atoms tagged 0 stayed where the potentials put them, and those tagged 2 moved as one body. The undoped stacks' and crystalline oxides' values were calculated beforehand in our DFT code, with the same PAW files. A threshold shift is the vacuum step of a blank, which is the same stack with a layer of HfO₂, less this stack's. The learned potential is poor for open 4f shells, so it melted Y in place of Tb, and only the DFT relaxation tells the two apart. There Tb is trivalent, with its 4f electrons held in the core, so their levels are left out of the gap. In trials with P alone, no chain of bonds joined the silica to the hafnia in 3 of 16 cells. The shift of such a cell is that of two separate faces with the oxide between them, and not of a bonded gate stack.", "check_against_measurements": "This method missed its check: for six elements, differences between mean shifts were 0.32 V off, where 0.25 was allowed and predicting no change gives 0.44. That supports a large change's direction, and not its size. The other quantities are unchecked. No measured shift was compared for P. No measured shift was compared for Tb.", "limits": "There is no silicon channel, gate metal or fixed charge, and the layer was put at the interface by hand. The potentials have no explicit long-range electrostatics. PET-MAD's energies favour large dipoles more than r²SCAN's do, so it probably exaggerates differences between layers. The slab's free faces can set its gap. The melt's height is fixed by an assumed volume for each oxide, which the added thickness mostly repeats.", "note": "This is one small glass. Its step scatters from glass to glass by 0.6 to 1.2 V, depending on the layer, so only the mean of many is a prediction. A state's shares are as our DFT code divides it among the atoms, and another division would give other shares.", "caution": "Some of these results are doubtful; see the notes after them.", "zero_of_the_shifts": "The blank only adds HfO₂ to HfO₂, which should shift nothing, yet its vacuum step lies 0.26 ± 0.05 V from that of the stack with no layer, for an unknown cause. So the zero of these shifts is unsure by about that much, and those from the blank were mostly more negative than the measured ones.", "threshold_shift_of_all_cells_V": {"mean": -0.314, "standard_error": 0.079, "cells": 126, "mean_from_the_stack_with_no_layer": -0.048}, "r2SCAN": {"vacuum_step_hafnia_less_silica_eV": -1.889, "slab_gap_eV": 3.364, "highest_filled_state_shares": {"Si": 0.02, "O": 0.95, "Hf": 0.0, "Tb": 0.03, "P": 0.0}, "lowest_empty_state_shares": {"Si": 0.0, "O": 0.4, "Hf": 0.6, "Tb": 0.0, "P": 0.0}, "threshold_shift_V": 0.196, "largest_force_left_eV_per_angstrom": 0.078, "dopants": {"P": {"effective_coordination_number": 3.96, "oxygen_bond_angstrom": 1.539, "share_of_its_oxygens_on_Si": 0.0, "share_of_its_oxygens_on_Hf": 0.75}, "Tb": {"effective_coordination_number": 5.13, "oxygen_bond_angstrom": 2.267, "share_of_its_oxygens_on_Si": 0.73, "share_of_its_oxygens_on_Hf": 0.23}}, "Si_O_Si_bridges": 39, "oxygens_on_one_Si": 18, "O_O_bonds": 0}, "structure_from_the_learned_potentials": {"cell_angstrom": [10.5, 10.5, 30.0], "elements": "Si O O O O O Si O O O O O Si Si O Si O O O Si O O O Si O Si Si Si O O Si Si O Si Si Si O O O Si Si O Si O O Si O O O O O Si O Si O O O O Si O Si O Si O O O O O O O O O O O O O O O Hf Hf O O O O O Hf Hf Hf Hf O O O O O O O Hf O Hf Hf O Hf O Hf Hf O O O O O Hf O O O O O O Hf O O O Hf O O Hf Hf O Hf O O Hf O Hf Hf O Hf O O O O O O Hf Hf O Tb O O P Tb Tb O O Tb Tb P O O O O O Tb O O O O", "tags": "1101111100111111100001001000011101100010000010000010101010100010111001111112221212212121112122112122222122211121121221121211111222122122111222111111111111111111111111", "positions_angstrom": [[3.205, 2.341, 11.439], [2.287, 3.636, 11.205], [5.498, 1.942, 8.007], [4.908, 8.108, 12.131], [10.019, 1.739, 10.483], [3.577, 8.323, 9.898], [2.621, 7.058, 9.568], [2.748, 8.716, 16.803], [8.62, 5.064, 6.908], [3.021, 6.167, 8.214], [5.819, 0.961, 13.458], [8.393, 3.561, 11.094], [4.919, 8.817, 10.705], [8.712, 2.021, 11.465], [7.677, 6.201, 14.806], [4.02, 3.734, 17.284], [8.167, 5.753, 12.238], [2.45, 4.68, 6.005], [6.457, 4.384, 8.236], [3.416, 8.642, 6.469], [3.221, 0.674, 7.647], [8.329, 5.718, 9.493], [1.993, 8.897, 7.264], [6.089, 3.212, 7.185], [3.221, 3.206, 14.47], [8.752, 9.887, 7.53], [2.376, 6.126, 6.699], [6.188, 8.374, 8.02], [5.011, 3.895, 6.182], [4.82, 2.536, 11.82], [2.285, 1.888, 14.21], [5.813, 1.157, 11.851], [9.232, 0.253, 6.23], [8.864, 5.087, 10.922], [1.553, 5.044, 11.605], [0.744, 7.982, 7.791], [3.233, 3.182, 8.0], [9.786, 8.64, 7.702], [1.104, 7.599, 9.321], [7.53, 5.58, 8.024], [8.826, 3.444, 6.809], [0.48, 1.343, 7.848], [0.002, 1.269, 6.288], [3.533, 9.895, 5.438], [2.585, 6.138, 10.901], [3.462, 3.5, 6.401], [7.404, 2.807, 6.337], [4.726, 8.61, 7.402], [8.807, 0.345, 8.849], [3.287, 2.171, 5.494], [5.722, 5.095, 13.364], [3.953, 1.818, 8.549], [0.917, 6.948, 15.729], [2.821, 0.724, 6.041], [1.798, 5.347, 13.154], [9.991, 2.781, 5.881], [7.238, 1.336, 11.134], [9.069, 2.975, 8.351], [7.386, 5.224, 13.593], [6.768, 6.92, 7.601], [9.789, 1.638, 8.908], [0.836, 6.633, 6.861], [2.349, 7.644, 15.576], [7.237, 9.408, 7.356], [5.027, 10.405, 11.15], [3.397, 1.582, 10.023], [2.534, 1.446, 12.62], [3.229, 7.18, 5.788], [1.272, 0.677, 5.527], [0.023, 5.153, 11.049], [9.156, 1.541, 12.893], [6.118, 8.538, 9.632], [1.178, 5.21, 20.478], [9.149, 5.415, 20.93], [9.083, 1.98, 20.781], [10.2, 5.405, 24.513], [2.142, 5.411, 24.552], [7.711, 3.663, 22.744], [3.139, 0.31, 17.061], [0.994, 0.155, 24.132], [6.732, 0.392, 18.1], [10.237, 3.654, 22.555], [2.144, 8.904, 24.552], [6.345, 9.061, 20.379], [4.944, 5.417, 24.494], [0.172, 0.23, 20.26], [3.575, 8.91, 23.017], [0.037, 3.583, 20.537], [2.711, 5.512, 19.18], [6.33, 5.466, 20.794], [4.946, 1.916, 24.495], [1.396, 7.072, 18.882], [10.236, 7.157, 22.556], [4.985, 7.162, 22.535], [4.399, 4.122, 18.847], [9.153, 0.082, 18.918], [8.828, 5.412, 23.04], [4.157, 10.12, 18.679], [8.827, 1.913, 23.039], [0.995, 7.157, 24.134], [7.713, 7.164, 22.744], [6.236, 0.165, 24.127], [4.944, 8.914, 24.491], [2.56, 8.736, 19.074], [0.996, 3.656, 24.134], [2.456, 0.157, 22.734], [4.984, 3.66, 22.539], [1.118, 8.955, 20.548], [3.318, 6.275, 15.489], [3.82, 5.456, 20.912], [6.237, 3.664, 24.127], [0.819, 2.309, 14.703], [3.782, 8.859, 20.874], [7.384, 5.414, 24.557], [3.967, 1.945, 20.894], [2.459, 3.66, 22.737], [10.2, 8.913, 24.511], [7.905, 8.828, 19.124], [7.086, 3.631, 19.299], [2.146, 1.906, 24.552], [6.383, 1.598, 20.414], [6.237, 7.164, 24.124], [6.612, 7.065, 18.828], [7.976, 5.153, 17.318], [5.234, 7.186, 20.428], [7.812, 5.531, 19.402], [1.597, 10.489, 18.459], [3.576, 1.909, 23.02], [7.387, 1.916, 24.562], [7.709, 0.166, 22.745], [5.378, 3.539, 20.507], [7.384, 8.916, 24.558], [3.575, 5.412, 23.019], [4.945, 0.174, 20.43], [2.456, 7.16, 22.732], [8.827, 8.915, 23.038], [9.081, 8.837, 20.875], [7.656, 3.648, 14.094], [3.938, 7.106, 18.874], [4.984, 0.163, 22.538], [10.204, 1.906, 24.508], [10.235, 0.153, 22.553], [0.002, 7.172, 20.429], [7.889, 1.78, 19.11], [8.392, 2.615, 17.179], [6.228, 6.676, 16.224], [1.111, 1.996, 20.303], [5.341, 7.823, 14.742], [9.013, 4.038, 17.242], [9.108, 2.102, 14.868], [5.424, 3.121, 14.335], [7.68, 0.477, 15.715], [7.184, 8.821, 16.982], [4.534, 9.606, 14.022], [1.477, 4.896, 15.308], [6.721, 10.272, 16.644], [9.712, 4.069, 18.655], [2.864, 0.593, 15.039], [9.123, 7.188, 18.972], [9.945, 4.129, 16.068], [5.26, 10.358, 16.147], [3.981, 6.527, 13.357], [3.794, 2.151, 17.222], [2.527, 4.476, 17.366], [5.176, 4.276, 16.302], [2.715, 8.349, 14.139]]}, "structure_after_r2SCAN": {"cell_angstrom": [10.5, 10.5, 30.0], "elements": "Si O O O O O Si O O O O O Si Si O Si O O O Si O O O Si O Si Si Si O O Si Si O Si Si Si O O O Si Si O Si O O Si O O O O O Si O Si O O O O Si O Si O Si O O O O O O O O O O O O O O O Hf Hf O O O O O Hf Hf Hf Hf O O O O O O O Hf O Hf Hf O Hf O Hf Hf O O O O O Hf O O O O O O Hf O O O Hf O O Hf Hf O Hf O O Hf O Hf Hf O Hf O O O O O O Hf Hf O Tb O O P Tb Tb O O Tb Tb P O O O O O Tb O O O O", "tags": "1101111100111111100001001000011101100010000010000010101010100010111001111112221212212121112122112122222122211121121221121211111222122122111222111111111111111111111111", "positions_angstrom": [[3.29, 2.342, 11.434], [2.347, 3.624, 11.25], [5.498, 1.942, 8.007], [4.94, 8.154, 12.098], [10.079, 1.754, 10.466], [3.58, 8.346, 9.885], [2.633, 7.067, 9.562], [3.037, 8.636, 16.841], [8.62, 5.064, 6.908], [3.021, 6.167, 8.214], [5.935, 0.972, 13.382], [8.479, 3.588, 11.138], [4.929, 8.848, 10.668], [8.784, 2.034, 11.451], [7.803, 6.193, 14.857], [4.306, 3.639, 17.304], [8.305, 5.801, 12.257], [2.45, 4.68, 6.005], [6.457, 4.384, 8.236], [3.416, 8.642, 6.469], [3.221, 0.674, 7.647], [8.352, 5.713, 9.499], [1.993, 8.897, 7.264], [6.089, 3.212, 7.185], [3.42, 3.162, 14.472], [8.752, 9.887, 7.53], [2.376, 6.126, 6.699], [6.188, 8.374, 8.02], [5.011, 3.895, 6.182], [4.912, 2.558, 11.749], [2.476, 1.847, 14.211], [5.894, 1.179, 11.778], [9.232, 0.253, 6.23], [8.945, 5.11, 10.921], [1.635, 5.052, 11.619], [0.744, 7.982, 7.791], [3.233, 3.182, 8.0], [9.786, 8.64, 7.702], [1.114, 7.599, 9.322], [7.53, 5.58, 8.024], [8.826, 3.444, 6.809], [0.48, 1.343, 7.848], [0.002, 1.269, 6.288], [3.533, 9.895, 5.438], [2.653, 6.138, 10.888], [3.462, 3.5, 6.401], [7.404, 2.807, 6.337], [4.726, 8.61, 7.402], [8.807, 0.345, 8.849], [3.287, 2.171, 5.494], [5.898, 5.083, 13.369], [3.953, 1.818, 8.549], [1.228, 6.819, 15.838], [2.821, 0.724, 6.041], [1.933, 5.353, 13.167], [9.991, 2.781, 5.881], [7.315, 1.372, 11.067], [9.069, 2.975, 8.351], [7.554, 5.246, 13.614], [6.768, 6.92, 7.601], [9.789, 1.638, 8.908], [0.836, 6.633, 6.861], [2.625, 7.555, 15.637], [7.237, 9.408, 7.356], [5.092, 10.436, 11.079], [3.405, 1.573, 10.021], [2.703, 1.406, 12.628], [3.229, 7.18, 5.788], [1.272, 0.677, 5.527], [0.11, 5.169, 11.049], [9.217, 1.5, 12.861], [6.134, 8.512, 9.63], [1.518, 5.1, 20.486], [9.484, 5.338, 20.924], [9.42, 1.887, 20.765], [10.556, 5.324, 24.504], [2.499, 5.329, 24.543], [8.067, 3.581, 22.735], [3.375, 0.234, 17.06], [1.351, 0.074, 24.124], [6.896, 0.484, 18.056], [10.593, 3.573, 22.547], [2.5, 8.823, 24.543], [6.673, 8.996, 20.329], [5.3, 5.335, 24.485], [0.471, 0.14, 20.226], [3.931, 8.828, 23.009], [0.36, 3.492, 20.518], [3.038, 5.432, 19.195], [6.669, 5.4, 20.787], [5.302, 1.835, 24.487], [1.726, 6.99, 18.925], [10.593, 7.075, 22.547], [5.342, 7.08, 22.527], [4.72, 4.02, 18.854], [9.403, -0.02, 18.904], [9.184, 5.331, 23.031], [4.402, 10.081, 18.696], [9.183, 1.831, 23.031], [1.351, 7.076, 24.126], [8.069, 7.083, 22.736], [6.592, 0.083, 24.119], [5.3, 8.832, 24.483], [2.869, 8.665, 19.104], [1.352, 3.575, 24.126], [2.813, 0.075, 22.725], [5.34, 3.578, 22.53], [1.437, 8.881, 20.576], [3.659, 6.23, 15.516], [4.164, 5.39, 20.905], [6.593, 3.582, 24.118], [1.008, 2.295, 14.66], [4.126, 8.776, 20.873], [7.74, 5.333, 24.548], [4.301, 1.869, 20.889], [2.815, 3.578, 22.728], [10.556, 8.831, 24.503], [8.226, 8.716, 19.083], [7.428, 3.549, 19.332], [2.502, 1.824, 24.543], [6.717, 1.524, 20.448], [6.593, 7.083, 24.116], [6.931, 6.984, 18.808], [8.229, 5.056, 17.32], [5.566, 7.11, 20.406], [8.138, 5.453, 19.387], [1.829, 10.383, 18.476], [3.932, 1.828, 23.011], [7.743, 1.834, 24.553], [8.065, 0.084, 22.737], [5.722, 3.458, 20.508], [7.74, 8.834, 24.549], [3.931, 5.33, 23.011], [5.282, 0.105, 20.412], [2.812, 7.078, 22.724], [9.183, 8.834, 23.03], [9.408, 8.747, 20.859], [7.867, 3.671, 14.083], [4.265, 7.027, 18.856], [5.34, 0.081, 22.53], [10.56, 1.825, 24.5], [10.591, 0.071, 22.544], [0.32, 7.086, 20.428], [8.184, 1.692, 19.101], [8.725, 2.541, 17.202], [6.274, 6.641, 16.217], [1.426, 1.906, 20.284], [5.542, 7.835, 14.665], [9.301, 3.982, 17.244], [9.29, 2.084, 14.835], [5.641, 3.085, 14.304], [7.796, 0.5, 15.673], [7.358, 8.85, 17.01], [4.68, 9.601, 13.976], [1.75, 4.777, 15.321], [6.886, 10.288, 16.643], [10.041, 4.049, 18.631], [3.027, 0.551, 15.053], [9.456, 7.103, 18.954], [10.193, 4.1, 16.045], [5.42, 10.31, 16.144], [4.139, 6.504, 13.307], [4.023, 2.072, 17.218], [2.837, 4.415, 17.383], [5.44, 4.174, 16.301], [2.893, 8.273, 14.19]]}, "notes_on_the_results": {"known_limit": "Where our DFT code holds a lanthanide's 4f shell in the core, it uses pslibrary's PAW files with an added f projector. That projector was set by agreement with VASP, so a repeat in VASP isn't wholly independent. "}, "run_times": ["melt and quench of 2 cells with the learned potential PET-MAD, 64 runs (166 atoms): 2,420 to 5,360 s each on 4 vCPUs (AMD EPYC, Intel Xeon).", "r²SCAN relaxation in our DFT code, 128 runs (166 atoms): 146 to 1,028 s each on 16 vCPUs (AMD EPYC, Intel Xeon).", "HSE06 single point in our DFT code, 4 runs (166 atoms): 544 to 955 s each on 16 vCPUs (AMD EPYC, Intel Xeon)."]}